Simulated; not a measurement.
{"title": "HCl breaking the Ge–Ge back bond of (*Ge)₂GeCl₂, on Ge(100)-(2×1), with one H on each dimer atom (after 1 HCl)", "sort": "cleavage of a back bond", "process": "chemical etching, by neutral molecules or atoms in a vacuum, with no ions, light or solvent", "equation": "(*Ge)₂GeCl₂ + HCl(g) → (*Ge)GeCl₃ + *GeH", "notation": "A star marks an atom that is bound to the rest of the solid, a dot a dangling bond, and (g) one molecule or atom in the gas.", "surface": "Ge(100)-(2×1), with one H on each dimer atom. On the reacting Ge atom, Cl took the place of H. The surface had already been through (*Ge)₂(*GeH)GeCl + HCl(g) → (*Ge)₂GeCl₂ + *GeH₂. Each earlier step gave the lowest such product that a search found, whatever its barrier.", "molecules": ["HCl, hydrogen chloride"], "series": [{"series": "A molecule breaks one of a surface atom's bonds (the proton's relay: none; the surface: Ge(100)-(2×1), with one H on each dimer atom; the site: 1; the bond: to *Ge (a back bond); the atom's end groups: Cl₂; the atom's bonds to the solid: 2; the earlier steps: 1 × HCl)", "what_changes": "the etchant", "here": "HCl"}, {"series": "A molecule breaks one of a surface atom's bonds (the etchant: HCl; the proton's relay: none; the atom's end groups: Cl₂; the atom's bonds to the solid: 2; the earlier steps: 1 × HCl; the kind of bond: one to the solid)", "what_changes": "the surface and its site, and where an atom has unlike bonds the one that breaks", "here": "Ge(100)-(2×1), with one H on each dimer atom; site 1; (*Ge)₂GeCl₂; bond to *Ge (a back bond)"}, {"series": "A molecule breaks one of a surface atom's bonds (the etchant: HCl; the proton's relay: none; the surface: Ge(100)-(2×1), with one H on each dimer atom; the site: 1; the atom's end groups at first: Cl; the kind of bond: one to the solid; the earlier steps' gas: HCl)", "what_changes": "the number of earlier steps on that atom, and where an atom has unlike bonds the one that breaks", "here": "1, (*Ge)₂GeCl₂, bond to *Ge (a back bond)"}, {"series": "A molecule breaks one of a surface atom's bonds (the etchant: HX; the proton's relay: none; the surface: Ge(100)-(2×1), with one H on each dimer atom; the site: 1; the bond: to *Ge (a back bond); the atom's end groups: X₂; the atom's bonds to the solid: 2; the earlier steps: 1 × HX)", "what_changes": "the halogen X", "here": "Cl"}], "method": {"slab": "The slab was cut from the bulk crystal, with 7 atomic layers and an H-capped back. The lowest 2 layers and their H are held. For this record DFT relaxed all but the 32 held atoms of the slab's 82 (Ge₅₆H₂₄Cl₂), in a periodic cell of 11.31 by 11.31 Å at 90° (1.28 nm²) that is 27.5 Å high. The cell's sides and the held atoms' places were set beforehand, with our DFT code, another plane-wave PAW code.", "dft": "Plane-wave PAW DFT in VASP 6.6.1, with a cutoff of 500 eV, a 2×2 mesh of k-points shifted from Γ by 0.5 and 0.5 of a step, Gaussian smearing of 0.01 eV and a dipole correction. Each gas is one molecule in a box, at the same cutoff. The PAW datasets are VASP's Cl_h, Ge_GW, Ge_d and H_GW, whose projectors are applied in real space on slabs. Of an element's two, the one with the d shell as valence is for its atoms in the bonds that the search named, those that leave, those bound to N, O or F before the step, and a gas's. Structures were converged on r²SCAN+rVV10's own forces, to 0.045 eV/Å unless a doubt says otherwise, by our optimiser, in which a learned potential only chooses the next point. Each energy is then a single point from a fresh start, with its total moment held at a whole number. Where a closed shell on a slab had orbitals that polarise easily, or a narrow gap, a start with opposed moments was tried too, and a triplet if that won, if the gap was narrow or, in r²SCAN+rVV10, if one atom had filled and empty levels close together. A molecule with a small gap was tried at other total moments. Other methods began from r²SCAN+rVV10's moments, and on a slab kept an open shell's total. The lowest state is given, and that search can miss a lower one. The values in HSE06-D3(BJ), rev-vdW-DF2 and RPBE are such single points on r²SCAN+rVV10's structures, and not those methods' own minima or saddles. RPBE has no dispersion term, so can put a state that dispersion binds, as it does a large adsorbed molecule, far too high. Short launches in RPBE start each run, seed its spins, and print the charges of r²SCAN+rVV10's orbitals, which they then hold still. Their energies and forces, of which VASP can warn, aren't used. HSE06's exact exchange is on VASP's coarser grid (PRECFOCK = Fast), which by an estimate puts about 1% of such cases off by 0.02 to 0.05 eV, or over 10% of a small value.", "search": "Paths were searched with the potential PET-MAD (PET-MAD-S 1.6, learned from r²SCAN without spin), with D3(BJ) added. From 2 choices of reacting atoms it relaxed 284 poses with the bonds half made, tried to climb from 2 of them to saddles, and drove the bonds from 30 other starts, and found 22 paths, repeats included. 3 of the lowest paths were then tried in DFT. A path, or another reaction altogether, may exist. Beside those counts, a second search from 22 new starts, with another learned potential, offered DFT one further path.", "zero_point_terms": "They are harmonic, from the vibrations of 11 atoms at and around the reacting bonds, with all the others held. DFT's are from central differences of 0.03 Å, which soften the turning of an X–H, so that a free H₂'s or HF's reads up to about 200i cm⁻¹. "}, "known_errors": ["Where 17 saddles from the same search were set against experiments, mostly for small molecules on silicon and metals, r²SCAN+rVV10's energy from the gas was off by 0.38 eV on average (70% of their mean size), and too low in 16. Against seven measured activation energies of eliminations from silanes, halodisilanes and germanes in the gas, r²SCAN+rVV10 with zero-point terms was off by 0.18 eV on average (8%), and missed our mark on the changes between like reactions (0.28 eV off, or about 100% of their mean size). On those molecules ωB97M-V (7%) and CCSD(T) (5%) met our marks. The highest step of one atom's removal didn't predict the measured activation energies of eight whole etches of Si and SiO₂, and missed our mark. Three of those, all by halogens or their atoms, had a stage for which no path to a stable product was found, and the other five were off by 0.8 eV on average (about 80%). These checks, and any counts of repeated searches, are from calculations in our DFT code, another code. The quickest 26 of 28 steps that were searched afresh in both codes had the same sort of outcome, though in one a search found only a part of the path. Their r²SCAN+rVV10 barriers and other energies differed by a mean 0.018 eV (under 2%), and by at most 0.05 eV but for two reaction energies (0.13 and 0.28 eV), whose searches probably found different products. The other 2 weren't compared.", "In a random 44 steps with a whole barrier, a harder search from another seed moved that by a mean 0.04 eV (3%), and lowered no highest saddle by over 0.05 eV, but in two it found only a barrier 0.3 or 0.5 eV (5 or 48%) higher. Of eight with a partial or stray path, it lowered one by 1.05 eV (75% of those barriers' mean). Of 11 with no barrier, it gave a saddle in one. ", "Energies are electronic ones, extrapolated to no smearing, with no zero-point, thermal or entropy terms and no spin–orbit coupling. They hold for this slab and coverage, and the slab's size wasn't varied for this case.", "A surface that earlier steps prepared may not be in its lowest form. "], "reacting_bonds": {"mechanism_searched": "The reacting Ge atom gains Cl, and the Ge atom from which it parts gains H.", "where_the_product's_search_began": "directly", "bonds_to_form": ["Ge49–Cl83", "Ge42–H84"], "bonds_to_break": ["Cl83–H84", "Ge49–Ge42"]}, "outcome": "No path for this step was found, so the barrier is unknown. The search ended thus: “It reacted in another way first.” The product is the lowest that a separate search with the potential found, relaxed by DFT.", "values": [{"quantity": "barrier", "definition": "No path was found.", "eV": null}, {"quantity": "adsorption energy", "definition": "The energy of the adsorbed complex less that of the reactants apart. It's negative where the gas binds, before it reacts. Only places near the reacting sites were searched.", "eV": {"r²SCAN+rVV10": -0.22, "HSE06-D3(BJ)": -0.27, "rev-vdW-DF2": -0.24, "RPBE": -0.01}, "agreement": "The slab's 3 methods with dispersion agree on the sign, and span 0.05 eV, or 23% of r²SCAN+rVV10's value.", "zero_point_term_to_add_eV": {"r²SCAN+rVV10": 0.03}}, {"quantity": "reaction energy", "definition": "The energy of the surface after the step less that of the reactants apart. It's negative where the step releases energy.", "eV": {"r²SCAN+rVV10": -0.13, "HSE06-D3(BJ)": -0.04, "rev-vdW-DF2": -0.1, "RPBE": 0.23}, "agreement": "The slab's 3 methods with dispersion agree on the sign, and span 0.09 eV, or 69% of r²SCAN+rVV10's value. RPBE, without dispersion, has the opposite sign to r²SCAN+rVV10.", "zero_point_term_to_add_eV": {"r²SCAN+rVV10": 0.04}}], "states": {"about": "All of these are r²SCAN+rVV10's, unless a key names another method. An atom's number is its place in the cell, and a bonded neighbour is any atom within about 1.3 times the sum of the covalent radii, which at a saddle can be a mere contact. Energies count from the surface before the step, with any arriving gas far away. Stiff vibrations are the harmonic ones above 1300 cm⁻¹, of the atoms around the reacting bonds alone. A slab's gap and edges are those of the whole thin slab at its k-points, surface states and underside included, so they aren't the material's own. Those points omit Γ, so they can overstate even the slab's gap, and serve only to compare states. Where a molecule has no bound empty level, its LUMO is a state of its box. The dipole is the whole cell's, and is positive where its positive end is on top. Bader's charges are left out where their basins were doubtful, and on a slab with covalent bonds between like atoms, where their signs can mislead. Hirshfeld's are on another scale, and are usually several times smaller. ", "in_order": [{"state": "the surface before the step", "is": "a minimum", "lengths_Å": {"Ge49–Ge42": 2.44}, "stiff_vibrations_per_cm": [2091], "bonded_neighbours_Å": {"Ge42": "Ge49 2.44, Ge50 2.45, Ge37 2.45, Ge34 2.47", "Ge49": "Cl81 2.18, Cl80 2.18, Ge41 2.44, Ge42 2.44"}, "hirshfeld_charges_e": {"Ge42": -0.01, "Ge49": 0.19}, "gap_eV": {"r²SCAN+rVV10": 1.49, "HSE06-D3(BJ)": 1.85}, "band_edges_from_the_vacuum_eV": {"r²SCAN+rVV10": {"highest_filled": -5.25, "lowest_empty": -3.76}, "HSE06-D3(BJ)": {"highest_filled": -5.44, "lowest_empty": -3.59}}, "dipole_e_Å": -0.26}, {"state": "the arriving gas", "is": "a molecule of HCl", "lengths_Å": {"Cl83–H84": 1.28}, "stiff_vibrations_per_cm": [2979], "bonded_neighbours_Å": {"Cl83": "H84 1.28", "H84": "Cl83 1.28"}, "hirshfeld_charges_e": {"Cl83": -0.11, "H84": 0.11}, "homo_lumo_gap_eV": {"r²SCAN+rVV10": 7.79, "HSE06-D3(BJ)": 8.3}}, {"state": "the adsorbed complex", "is": "a minimum off the path, the lowest that was found with the gas whole, which may lie at another site", "energy_eV": -0.22, "lengths_Å": {"Cl83–H84": 1.29, "H84–Cl80": 2.31, "Cl83–Cl80": 3.59}, "stiff_vibrations_per_cm": [2091, 2753], "bonded_neighbours_Å": {"Cl80": "Ge49 2.21", "Cl83": "H84 1.29", "H84": "Cl83 1.29"}, "hirshfeld_charges_e": {"Cl80": -0.09, "Cl83": -0.1, "H84": 0.06}, "gap_eV": {"r²SCAN+rVV10": 1.48, "HSE06-D3(BJ)": 1.85}, "dipole_e_Å": -0.41}, {"state": "the surface after the step", "is": "a minimum", "energy_eV": -0.13, "lengths_Å": {"Ge49–Cl83": 2.18, "Ge42–H84": 1.54, "Cl83–H84": 4.63, "Ge49–Ge42": 3.95}, "stiff_vibrations_per_cm": [2039, 2098], "bonded_neighbours_Å": {"Ge42": "H84 1.54, Ge37 2.42, Ge50 2.43, Ge34 2.46", "Ge49": "Cl80 2.17, Cl83 2.18, Cl81 2.19, Ge41 2.51", "Cl83": "Ge49 2.18", "H84": "Ge42 1.54"}, "hirshfeld_charges_e": {"Ge42": 0.03, "Ge49": 0.29, "Cl83": -0.11, "H84": -0.09}, "gap_eV": {"r²SCAN+rVV10": 1.45, "HSE06-D3(BJ)": 1.83}, "band_edges_from_the_vacuum_eV": {"r²SCAN+rVV10": {"highest_filled": -5.47, "lowest_empty": -4.01}, "HSE06-D3(BJ)": {"highest_filled": -5.66, "lowest_empty": -3.83}}, "dipole_e_Å": -0.39}]}, "structures": {"about": "Positions in Å of the reacting groups and the atoms that hold them, with the vacuum along +z. The minima and saddles are r²SCAN+rVV10's. The slab is periodic in its plane, so two bonded atoms may be printed a cell apart.", "the surface before the step": "Ge34 5.64 8.53 12.70; Ge37 8.45 5.60 12.53; Ge41 4.23 4.15 14.00; Ge42 7.16 7.08 14.00; Ge49 5.67 5.64 15.28; Ge50 9.03 7.97 15.30; Cl80 4.39 6.90 16.52; Cl81 6.76 4.57 16.84", "the surface after the step": "Ge34 5.64 8.49 12.70; Ge37 8.52 5.63 12.43; Ge41 4.13 4.13 14.09; Ge42 7.19 7.01 13.90; Ge49 4.52 5.31 16.28; Ge50 8.96 7.94 15.27; Cl80 5.51 4.04 17.73; Cl81 5.27 7.31 16.75; Cl83 2.49 5.46 17.06; H84 6.42 5.90 14.65"}, "run_times": ["r²SCAN+rVV10 relaxation in VASP, with the learned potential PET-MAD choosing the steps (80 atoms): 631 s on 16 vCPUs (AMD EPYC).", "r²SCAN+rVV10 single point in VASP, after a rough start in RPBE, 12 runs (80 to 84 atoms): 246 to 395 s each on 32 vCPUs (AMD EPYC, Intel Xeon).", "search for the lowest product with the learned potential PET-MAD and D3(BJ), 2 runs (82 to 84 atoms): 216 to 241 s each on 16 vCPUs (AMD EPYC).", "r²SCAN+rVV10 relaxation in VASP, with the learned potential PET-MAD choosing the steps, 11 runs (80 to 84 atoms): 326 to 724 s each on 32 vCPUs (AMD EPYC, Intel Xeon).", "r²SCAN+rVV10 relaxation of a molecule in VASP, with the learned potential PET-MAD choosing the steps (2 atoms): 57 s on 8 vCPUs (AMD EPYC).", "r²SCAN+rVV10 single point of a molecule in VASP, after a rough start in RPBE (2 atoms): 91 s on 8 vCPUs (AMD EPYC).", "relaxations with the learned potential PET-MAD and D3(BJ) (82 atoms): 112 s on 8 vCPUs (AMD EPYC).", "search for the step's paths with the learned potential PET-MAD and D3(BJ), 2 runs (84 atoms): 1,684 to 2,026 s each on 16 vCPUs (AMD EPYC).", "starts for a second search with the learned potential PET-MAD and D3(BJ), 2 runs (84 atoms): 138 to 204 s each on 8 vCPUs (AMD EPYC, Intel Xeon).", "searches for saddles and their ends with a learned potential, and not DFT, 2 runs (84 atoms): 19 to 87 s each on one shared H100.", "r²SCAN+rVV10 search for saddles and their ends in VASP, with the learned potential PET-MAD choosing the steps, 2 runs (84 atoms): 31,678 to 37,902 s each on 32 vCPUs (AMD EPYC).", "rev-vdW-DF2 single point of a molecule in VASP, after a rough start in RPBE (2 atoms): 48 s on 8 vCPUs (AMD EPYC).", "RPBE single point of a molecule in VASP, after a rough start in RPBE (2 atoms): 26 s on 8 vCPUs (AMD EPYC).", "HSE06-D3(BJ) single point of a molecule in VASP, after a rough start in RPBE (2 atoms): 37 s on 8 vCPUs (AMD EPYC).", "rev-vdW-DF2 single point in VASP, after a rough start in RPBE, 4 runs (82 to 84 atoms): 266 to 534 s each on 16 vCPUs (AMD EPYC, Intel Xeon).", "RPBE single point in VASP, after a rough start in RPBE, 4 runs (82 to 84 atoms): 171 to 315 s each on 16 vCPUs (AMD EPYC, Intel Xeon).", "HSE06-D3(BJ) single point in VASP, after a rough start in RPBE, 4 runs (82 to 84 atoms): 786 to 1,323 s each on 32 vCPUs (AMD EPYC, Intel Xeon).", "r²SCAN+rVV10 force constants by finite differences in VASP, 4 runs (82 to 84 atoms): 4,615 to 8,588 s each on 32 vCPUs (Intel Xeon).", "r²SCAN+rVV10 force constants by finite differences in VASP (2 atoms): 359 s on 8 vCPUs (AMD EPYC).", "single points on a second search's paths with the learned potential PET-MAD and D3(BJ) (84 atoms): 36 s on 4 vCPUs (Intel Xeon)."]}